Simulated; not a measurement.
{"property": "XPS core-level shifts at a defect", "host": "α-quartz SiO₂", "formula": "SiO2", "space_group": "P3_221", "defect": "Sn on a site of Si next to a vacancy of O", "symbol": "Sn_Si–v_O(+2)", "charge": 2, "series": ["Core-level shifts of Sn in α-quartz SiO₂", "Core-level shifts of the host's atoms around a guest on a site of Si next to a vacancy of O in α-quartz SiO₂"], "method": "Every value is calculated by DFT, and not measured, in the plane-wave PAW program VASP 6.6.1. The cell has 144 sites, on a lattice from r²SCAN in our DFT code, with one mean-value k-point, a cutoff of 410 eV and the PAW files O, Si_GW and Sn_d. The start is the lowest state of this charge in an earlier search of many sites, shapes and spins, in r²SCAN and HSE06, and in further HSE06 relaxations that bettered it. Its relaxation is in the meta-GGA r²SCAN, as a closed shell. That state's bonds, charges and core levels are used to choose at most three atoms, within 5.5 Å of the defect. On that structure, r²SCAN, the screened hybrid HSE06 and the GGA PBEsol give each one's binding energy as the difference of two total energies (ΔSCF), without and with a whole core hole. Its electron leaves the cell, the valence electrons relax, and the atoms and the other core electrons are held. The hole has no spin, and there is no spin–orbit coupling. Such an energy holds a constant of the PAW file, so only its shift is given, from a reference in the same supercell. Our own code aligns each cell with the perfect one by its far atoms' core levels, and takes out the potential of a charged defect's images, as Kumagai and Oba's point charges (Phys. Rev. B 89, 195205) in the crystal's calculated static permittivity. Bader charges are from critic2, with the smooth valence density summed in the whole density's basins, so they can differ from all-electron ones. The warm-ups start from neutral atoms' density, which in a charged cell draws a harmless warning from VASP's mixer (BRMIX).", "definitions": "A positive shift is to a higher binding energy. It's that between two peaks of one sample, with one Fermi level, in the limit of few defects. A defect that moves the Fermi level also moves all the peaks together, which isn't counted. A charged defect's own potential is counted, with no screening by free carriers or by a nearby defect of the other sign. The initial-state part is from the Kohn–Sham core level in the ground state, and the screening part is the rest, which is negative where the electrons screen the hole better than at the reference. The final state is the one that an SCF with a closed shell reached, and there are no satellites, widths or intensities. Few atoms lie beside a dilute defect, so a shift doesn't show that its peak could be seen. A small v is a vacancy.", "lab_check": "This method missed its lab check, whose mark was a mean miss of 25%. On 36 shifts of a host's atom with one or two known bonds changed, r²SCAN's mean miss was 0.63 eV, or 56% of the measured shifts' mean size (59% in HSE06 and 52% in PBEsol). Of the 34 that were measured at 0.3 eV or more, it gave 33 the right sign and 1 almost no shift, but it gave the smaller shift of Si–H in silicon the wrong sign. All are lines of O, C, Si, Ge or As, so no metal's line was checked, and none was measured at a lone defect in a bulk crystal. They are of the same bond at a surface, at an interface or in a film, where its strain, screening and charge differ. Our shift was too large in 13 of the 14 where our defect was charged (mostly O–H), and too small in 15 of the 22 where it was neutral. On 6 shifts between two forms of a guest, mostly in heavily doped or implanted samples, r²SCAN's mean miss was 2.55 eV (89%), with every sign right. Most of that miss is from two shifts in SiO₂ between forms of opposite charge, which it made about 2.5 times too large.", "known_error": "In our tests in r²SCAN, a cell about twice as large moved 35 shifts at 16 charged defects by a mean 0.02 eV (1.5% of their mean size) and at most 0.08, and 12 shifts at 6 neutral ones by a mean 0.04 eV (6%) and at most 0.15, at a deep defect in silicon. A cutoff of 600 eV with harder PAW files for the light elements moved 20 shifts by a mean 0.01 eV (0.7%). Like atoms' core levels in the perfect cells differ by up to 0.04 eV, and mostly by under 0.01, so a shift of under 0.1 eV means little. Searching 61 defects again, with three times the random moves, found a lower state at 7 of their 183 stable charges (4%).", "notes": ["In r²SCAN the core levels of the atoms far from Sn_Si–v_O(+2) scatter by 0.18 eV, so its alignment is less sure, and any error in that moves all its shifts alike."], "lines": [{"line": "Sn 3d", "atom": "Sn2", "which": "the defect's own Sn", "neighbours_in_r²SCAN": "5 O at 1.87 to 2.40 Å", "Bader_charge_in_r²SCAN_e": 2.5, "against": "the line of Sn_Si(0) in the same crystal", "note": "With the hole the lowest empty level lies only 0.17 eV in PBEsol above the highest filled one, at this k-point. So some charge may have fallen towards that hole, or another final state may lie close by, and this shift is less sure.", "shift_eV": {"r²SCAN": 2.11, "HSE06": 2.18, "PBEsol": 1.99}, "agreement_between_methods": "The three methods agree on the sign. They span 0.19 eV, or 9% of their mean size.", "parts_in_r²SCAN_eV": {"initial_state": 2.27, "screening": -0.16}, "alignment_and_images_included_in_r²SCAN_eV": 1.23, "reference_sites_in_r²SCAN": [{"neighbours": "4 O at 1.91 to 1.92 Å", "Bader_charge_e": 2.53}]}, {"line": "O 1s", "atom": "O9", "which": "the O whose bonds the defect changes most, or one of several such, which is on or near a site of its own, 1.9 Å from the nearest part of the defect", "neighbours_in_r²SCAN": "1 Si at 1.63 Å and 1 Sn at 1.92 Å", "Bader_charge_in_r²SCAN_e": -1.35, "against": "the line of O in the perfect crystal", "shift_eV": {"r²SCAN": 1.05, "HSE06": 1.13, "PBEsol": 1.07}, "agreement_between_methods": "The three methods agree on the sign. They span 0.08 eV, or 7% of their mean size.", "parts_in_r²SCAN_eV": {"initial_state": 1.81, "screening": -0.76}, "alignment_and_images_included_in_r²SCAN_eV": 1.32, "reference_sites_in_r²SCAN": [{"neighbours": "2 Si at 1.61 to 1.62 Å", "Bader_charge_e": -1.62}]}, {"line": "O 1s", "atom": "O6", "which": "of the O at and around the defect, the one with the largest initial-state shift, which is on or near a site of its own, 1.8 Å from the nearest part of the defect", "neighbours_in_r²SCAN": "3 Si at 1.77 to 1.83 Å", "Bader_charge_in_r²SCAN_e": -1.66, "against": "the line of O in the perfect crystal", "shift_eV": {"r²SCAN": 3.38, "HSE06": 3.44, "PBEsol": 3.3}, "agreement_between_methods": "The three methods agree on the sign. They span 0.14 eV, or 4% of their mean size.", "parts_in_r²SCAN_eV": {"initial_state": 3.8, "screening": -0.42}, "alignment_and_images_included_in_r²SCAN_eV": 1.2, "reference_sites_in_r²SCAN": [{"neighbours": "2 Si at 1.61 to 1.62 Å", "Bader_charge_e": -1.62}]}], "structure_in_r²SCAN": {"shape": "One Si lies between the sites, with 4 O at 1.58 to 1.83 Å. One Sn lies between the sites, with 5 O at 1.87 to 2.40 Å. A 4-fold site of Si is empty, 1.37 Å from the Si and 4.18 Å from the Sn. A 4-fold site of Si is empty, 4.41 Å from the Si and 1.17 Å from the Sn. A 2-fold site of O is empty, 2.99 Å from the Si and 2.78 Å from the Sn. Those two atoms are 5.50 Å apart.", "largest_force_eV_per_Å": 0.03, "nearest_and_most_shifted_atoms": {"columns": "atom, x, y and z (Å from the defect's middle), Bader charge (e), and initial-state shift (eV; O 1s, Si 2p and Sn 3d) from its own site in the perfect crystal, or for one of the defect's own atoms from its reference", "rows": ["Si1 2.162 -0.462 1.778 +3.21 +2.31", "Sn2 -2.336 0.002 -1.361 +2.50 +2.27", "O3 2.889 -0.376 0.376 -1.61 +1.79", "O4 1.015 -1.557 1.785 -1.60 +1.75", "O5 1.602 0.935 2.329 -1.60 +1.84", "O6 3.487 -0.841 2.979 -1.66 +3.80", "O7 -1.765 1.851 -1.558 -1.39 +1.50", "O8 -1.292 -1.098 -2.462 -1.42 +1.46", "O9 -2.262 -0.476 0.502 -1.35 +1.81", "O10 -3.458 0.865 -3.129 -1.57 +2.81", "O11 -4.520 0.241 -0.405 -1.59 +2.59", "Si12 -2.726 2.364 -2.761 +3.20 +1.53", "Si13 -3.758 -0.161 1.061 +3.21 +1.56", "Si14 2.409 2.274 2.804 +3.23 +1.40", "Si15 -0.236 -2.078 2.709 +3.23 +1.22", "O16 3.674 -3.134 1.827 -1.61 +1.60", "Si17 4.650 -2.095 2.543 +3.22 +2.10", "Si18 3.664 0.178 4.421 +3.22 +2.02"]}, "references": {"Sn_Si(0)": "One Sn lies on a 4-fold site of Si, with 4 O at 1.91 to 1.92 Å."}, "primitive_cell_Å": ["4.9192 0.0000 0.0000", "-2.4596 4.2602 0.0000", "0.0000 0.0000 5.4160"], "supercell_matrix": [[-2, 1, 0], [-2, -3, 0], [2, 1, 2]], "nearest_image_Å": 13}, "run_times": ["r²SCAN relaxation in VASP, with core levels and a triplet's single point (143 atoms): 1,117 s on 16 vCPUs (AMD EPYC).", "r²SCAN relaxation of the perfect cell in VASP, with core levels and Bader charges (144 atoms): 271 s on 16 vCPUs (Intel Xeon).", "r²SCAN relaxation in VASP, with core levels, a triplet's single point and Bader charges (144 atoms): 1,082 s on 16 vCPUs (AMD EPYC).", "r²SCAN single point in VASP, and its Bader charges in critic2, 3 runs (143 to 144 atoms): 191 to 268 s each on 16 vCPUs (AMD EPYC).", "r²SCAN single points without a core hole and with each, in VASP, from a semilocal warm-up, 3 runs (143 to 144 atoms): 248 to 848 s each on 16 vCPUs (AMD EPYC).", "HSE06 single point without a core hole, in VASP, from a semilocal warm-up, 3 runs (143 to 144 atoms): 608 to 943 s each on 16 vCPUs (AMD EPYC, Intel Xeon).", "HSE06 single point with a core hole, in VASP, from a semilocal warm-up, 5 runs (143 to 144 atoms): 639 to 1,044 s each on 16 vCPUs (AMD EPYC, Intel Xeon).", "PBEsol single points without a core hole and with each, in VASP, from a semilocal warm-up, 3 runs (143 to 144 atoms): 157 to 418 s each on 16 vCPUs (AMD EPYC).", "PBEsol single point without a core hole, in VASP, from a semilocal warm-up (144 atoms): 74 s on 16 vCPUs (Intel Xeon)."]}